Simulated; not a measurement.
{"formula": "NbFe", "space_group": "Pm-3m", "property": "optical response and colour of a metal", "method": {"name": "r²SCAN", "program": "dft", "known_error": "In our tests on 21 metals, its reflectance near 633 nm missed the measured one by 4 percentage points in the median, but by 19 to 28 in copper, TiN and AuAl₂, and in an earlier test by 38 in VN."}, "notes": ["The spectrum is that of independent particles, without local fields or spin–orbit coupling. The free electrons' damping isn't calculated, but taken as 0.1 eV. The transitions between bands are smeared by 0.1 eV, and their lifetimes, which would smooth peaks and dips, are left out.", "A reflectance is a flat surface's at normal incidence, and the colour is that of its mirror reflection in daylight. They and ε are means over polarisations. The film is free-standing and has that mean ε, and the sunlight is AM1.5G. The sphere is far smaller than the wavelength, and a value for a range is a mean over photon energy. The dip is the lowest clear local minimum from 390 to 750 nm, and its place is only rough.", "These are the figures of the magnetic order that is given, and can change much with that order. The plasma energy and colour can be far off if the moments are false.", "The lowest plasmon is taken as the first energy at which ε₁ rises through zero with an ε₂ under 2, or under 5 if that zero is sharp. The strongest peak of energy loss can lie far higher. Over 8 eV ε₁ often grazes zero, so the plasmon can be many eV wide, and another zero could have counted. Its energy hasn't been tested against measurement.", "The remaining notes are on the crystal's structure and ground state.", "r²SCAN puts the magnetic metals Cr, Fe and Co too low in energy beside many of their compounds, so one that has been made can seem unstable, most of all where that element is among its competing phases.", "r²SCAN can give a metal moments that are too large, or that the real one lacks, and can choose the wrong order."], "caution": "The crystal's structure or ground state is in some doubt; see the notes after the results.", "values": {"unscreened_plasma_energy_of_free_electrons_eV": 5.87, "lowest_plasmon_eV": 20.35, "interband_onset_eV": null, "reflectance_percent": {"450 nm": 53, "550 nm": 52, "633 nm": 52, "650 nm": 54}, "permittivity_at_633_nm": {"ε1": 0.87, "ε2": 19}, "dip_in_reflectance": {"wavelength_nm": 590, "reflectance_percent": 51}, "interband_ε2": {"0.5 eV": 29, "0.75 eV": 32, "1 eV": 38, "1.25 eV": 42, "1.5 eV": 33, "2 eV": 19, "3 eV": 23, "5 eV": 14}, "colour_CIELAB": {"L*": 77, "a*": 0, "b*": -2, "C*": 2}, "sunlight_absorbed_by_an_opaque_piece_percent": 39, "daylight_through_a_10_nm_film_percent": 21, "absorption_of_a_small_sphere_in_water_um2_per_um3": {"400 to 700 nm": 11, "700 to 1350 nm": 4.1}, "mean_interband_ε2_from_800_to_2500_nm": 36}, "structure": {"cell": {"a": 3.08}, "sites": [["Nb", "1a", 0, 0, 0], ["Fe", "1b", 0.5, 0.5, 0.5]], "relaxed_in": "r²SCAN", "starting_structure": "a guess, made by putting other elements into a known structure and scaling its cell"}, "ground_state": {"method": "r²SCAN", "program": "dft", "energy_above_hull_meV_per_atom": 91, "magnetic_order": "ferromagnetic", "kind_of_order_is_decided_in_this_method": false}, "notes_on_the_results": {"notes": ["The mean ε₁ first rises through zero at 1.04 eV, but with an ε₂ of 42 that is too damped to count as a plasmon. The lowest zero that is sharp, or has little loss, is the plasmon at 20.35 eV.", "Up to 8 eV, the mean ε₂ of the transitions between bands has local peaks of 42 at 1.2 eV and 24 at 3.1 eV. It is already over 1 at 0.3 eV, the lowest energy that is looked at, so no onset is given. A clear window, in which it stays under 1 just above the plasmon, is looked for only where the plasmon lies under 5 eV.", "The absorption of a small sphere of it in water has no strong, clear peak between 0.5 and 5 eV, but rises to 38 μm² per μm³ by 5 eV. The sphere's plasmon needs ε₁ near −3.5 and a small ε₂.", "The remaining notes are on the crystal's structure and ground state.", "The crystal's relaxation began in space group P4/mmm with 2 atoms in the primitive cell, and ended within 0.03 Å of the higher symmetry of space group Pm-3m.", "Another structure of this formula, one from the Materials Project in space group R-3m, lies 86 meV per atom below the crystal.", "The magnetic order is undecided, since the lowest states are too close to rank with confidence."]}, "run_times": {"this_property": ["r²SCAN single point with independent-particle optics (2 atoms, 7,200 k-points, 3,600-point k-mesh for the optics, 36 bands, k·p interpolation between the k-points, spin-polarised): 86 s on 4 vCPUs (Intel Xeon)."]}}